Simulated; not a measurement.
{"formula": "Ba5As3", "space_group": "P6_3/mcm", "property": "lattice thermal conductivity", "of": {"temperature_K": 300}, "method": {"name": "harmonic phonons by finite displacements in r²SCAN+rVV10", "program": "Our DFT code for the forces and phonopy 4.13 for the interpolation, with our own scripts for the force constants and sums", "known_error": "In our tests of r²SCAN, 11 of 136 crystals with a measured structure had an imaginary mode, and in 7 crystals whose lowest mode was at 20i to 73i cm⁻¹, VASP's lay within 9 cm⁻¹ of it."}, "notes": ["Those differ slightly, which adds to the error of any difference between the runs, and can by itself fail a check.", "The remaining notes are on the crystal's structure and ground state.", "r²SCAN+rVV10 can choose the wrong magnetic order, or give one to a crystal that really has none."], "caution": "Some of these results are doubtful; see the notes after them.", "structure": {"cell": {"a": 9.472, "c": 7.598}, "sites": [["Ba", "4d", "1/3", "2/3", 0], ["Ba", "6g", 0.2574, 0, 0.25], ["As", "6g", 0.6079, 0, 0.25]], "relaxed_in": "r²SCAN+rVV10", "starting_structure": "a calculated one from the Materials Project"}, "values": {"conductivity_W_per_m_K": null}, "ground_state": {"method": "r²SCAN+rVV10", "program": "our DFT code", "energy_above_hull_meV_per_atom": 0, "magnetic_order": "ferromagnetic", "kind_of_order_is_decided_in_this_method": false}, "notes_on_the_results": {"notes": ["No conductivity was calculated, since the Boltzmann equation needs every phonon to be real.", "With so small a gap the electrons are smeared by 0.15 eV, as a metal's are, which can put some of them across it.", "There are imaginary modes at 2 of the 4 wavevectors that were calculated. The lowest calculated mode is 24i cm⁻¹ at Γ. It has 95% of its kinetic energy on Ba. Ba moves furthest. So the crystal would probably distort at 0 K, unless zero-point motion prevents it. Heat can make such a structure stable, which harmonic phonons can't show.", "The remaining notes are on the crystal's structure and ground state.", "The magnetic order is undecided, since a rougher run with opposed spins, which are slight within the atomic spheres, ended near or below parallel spins and wasn't followed up.", "In r²SCAN+rVV10, a gap as narrow as this crystal's is often half the real one, or less."]}, "run_times": {"this_property": ["Our DFT code, r²SCAN+rVV10 single point, 32 runs (spin-polarised): from 25 s (16 atoms, 96 k-points) to 6.0 min (32 atoms, 48 k-points) on 16 vCPUs (AMD EPYC), summing to 99 min.", "Our DFT code, r²SCAN+rVV10 single point, 8 runs (32 atoms, 144 k-points, spin-polarised): 54 to 70 min each on 16 vCPUs (AMD EPYC), summing to 8.2 h.", "phonopy, phonon spectrum and thermal properties from given force constants (16 atoms): 2 s on 4 vCPUs (Intel Xeon).", "phonopy, phonon density of states from given force constants (16 atoms): 1 s on 4 vCPUs (Intel Xeon).", "Together these used 157 vCPU-hours."]}}